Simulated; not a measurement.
{"property": "core-level binding energies and their shifts (XPS)", "surface": "hydroxylated wurtzite ZnO(0001), with 5.6 bridging OH per nm²", "species": "H2O2 (hydrogen peroxide), adsorbed whole. 2 of its O are each bonded to 1 Zn of the surface. It donates 2 hydrogen bonds. Within the slab 4 Zn–O bonds opened.", "structure_from": "r²SCAN+rVV10 in our DFT code relaxed it, after a search with a learned potential. It's the lowest structure found in which the adsorbate stays whole, but the search also met a lower product of a reaction. In that functional it lies at -1.61 eV from the clean slab and the free adsorbate.", "series": ["Core levels after adsorption of oxidants on hydroxylated wurtzite ZnO(0001), with 5.6 bridging OH per nm², changing the oxidant", "Core levels after adsorption of H2O2 on hydroxylated (0001) faces of semiconductors, changing the compound", "Core levels after adsorption of H2O2 on hydroxylated crystalline oxides, changing the oxide"], "slab": "The slab was cut from the bulk crystal, with 4 bilayers, of which the lowest 2 are held. It has one OH for every two top Zn, at places that were sought with the learned potential PET-MAD and ranked in r²SCAN+rVV10. Its back has H on half of the O, which fills its bands. Here its cell has 14 H, 56 O and 48 Zn in all, on 1.08 nm², which makes 0.92 of the added species per nm². The slab is undoped, so the field of the crystal's spontaneous polarisation isn't screened by carriers.", "definition": "A binding energy is the energy that takes one electron out of that atom's core shell, with the other electrons relaxed and the nuclei held, as in the main line of an X-ray photoelectron spectrum (XPS). It counts from the clean face's vacuum level, with the substrate's own lines held where they are on the clean face, as spectra are aligned in practice. A measured spectrum counts from the sample's Fermi level, and so lies several eV lower, so it's the distances between the lines here, the substrate's included, that compare with one. A shift is this line less the other, so that a positive one is a higher binding energy. Its initial-state part is the change in the depth of the shell's Kohn–Sham level without a hole, and its final-state part is the rest, which is negative where the hole is better screened. Satellites, multiplets and vibrations are left out.", "method": "Plane-wave PAW DFT in VASP 6.6.1, in r²SCAN, HSE06 and PBEsol, all on that one structure, with a cutoff of 450 eV, real-space projectors, Gaussian smearing of 0.05 eV, the Γ point, and the Coulomb kernel cut off across the vacuum. The PAW files are H, O and Zn. Each energy is the difference of two self-consistent total energies, with and without the hole (ΔSCF). The hole is spherical and has no spin, and the rest of the core is frozen. The runs have no spin. The electron leaves the slab. Our own classical correction turns the thin slab, with a hole in every cell, into a thick solid with one hole. It treats the hole as a charge in a layered dielectric (after Komsa and Pasquarello, Phys. Rev. Lett. 110, 095505, 2013), whose permittivity is the slab's own answer to a field in r²SCAN. With a hole the bands' fillings are held, with few or no empty bands, so VASP's warnings of too few bands and of their order are expected. The energy is minimised until a step gains under 3 meV, or for at most 16 steps (twice, if those still gain over 30), in PBEsol from the ground state's orbitals, and then in each other functional from the last one's. That aims at the state which grows out of the ground state, though where the hole pulls an empty level down, electrons can drift into it. Charges are Bader's, from critic2, and count the hole's own. They're only a rough guide to a shift, since a hole makes its atom's basin swell, and the border between two atoms of one element moves easily. So a species' gain of Bader electrons overstates what the hole draws from the slab, most of all where its atom is bonded to the surface. A bond here is a distance within about 0.4 Å of the sum of two covalent radii.", "scale": "The calculation gives only differences, so each functional is made to match one measured line of each element, which no shift depends on: O 1s at 539.9 eV in H2O gas (as given by Ozaki et al., 2016); Zn 2p3/2 at 1021.8 eV from the Fermi level in zinc (as given by the X-Ray Data Booklet), with HSE06 made to match r²SCAN on ZnMe2 gas instead. ", "known_errors": "Our lab check was on OH, water and small molecules on oxides, half of them on TiO₂. r²SCAN missed 14 measured shifts between two lines of one element in one sample by 0.30 eV on average, or 11% of their mean size (HSE06 by 0.31 eV and PBEsol by 0.29 eV), and by 1.1 at most, and had the right sign in 14 of the 14 of 0.2 eV or more. It missed 4 distances between lines of unlike elements by 0.34 eV on average, or 0.16% (HSE06 by 0.26 eV and PBEsol by 0.53 eV), and by 0.5 at most. That met our own marks. The scale of Zn is set in a metallic crystal, and carries over to other materials less well. On such scales r²SCAN's binding energies of gases were off from measurements by -0.1 to +0.1 eV for Sn, -1.2 to -0.3 eV for Ti, -1.1 to -0.3 eV for Cr, +0.3 to +0.4 eV for Fe and +0.2 to +0.9 eV for Co (at most 0.3%), and no other element was tested. A distance between such a line and another element's has that error too, and shifts between like compounds should be surer. On the molecules by which we chose the PAW files, r²SCAN's shifts differed on average from those of all-electron PySCF, whose whole core relaxes, by 0.03 eV for O (2%; 8 molecules; 0.05 eV in the final-state part alone) and 0.14 eV for Zn (6%; 3 molecules; 0.29 eV in the final-state part alone). In tests on a few insulators and semiconductors, a line moved by 0.03 eV on average and 0.16 at most with the holes twice as far apart, at the same coverage (21 holes, in PBEsol); by 0.03 eV on average and 0.10 at most with a thicker slab (9 holes, in PBEsol); by 0.01 eV on average and 0.08 at most with a finer k-mesh (15 holes, in PBEsol); by 0.03 eV on average and 0.13 at most with a cutoff of 600 eV and exact projectors (9 holes, in r²SCAN). Between our thin slabs of one compound, the distance of the substrate's own lines from each other varies by up to about 0.4 eV (0.7 in SrTiO₃). No shift of a surface species from a free molecule was checked against measurements, and such a one also has the error of the face's vacuum level. The lines are for this coverage, and include the field of the species in the other cells. In three PBEsol tests outside metals, a quarter of the coverage moved a line by 0.14 to 0.37 eV, or 14 to 27% of the species' change to the vacuum level. A line also depends on its structure: bonds 0.02 Å shorter moved one molecule's Hf 4f by 0.22 eV.", "substrate": {"about": "Its own lines are of a hole on one atom near the clean slab's middle, which is only 5 Å under its outermost atoms, moved by their initial-state shifts to the mean of that element's atoms there.", "doubt": "This polar slab has a field of its own, which tilted the inner levels by about 0.14 eV a bilayer in a PBEsol test of one ending. That lowers the top's lines against the substrate's own by roughly 0.2 eV, which isn't taken out, and can be most of a shift.", "binding_energy_eV": {"Zn 2p3/2": {"r²SCAN": 1024.07, "HSE06": 1024.06, "PBEsol": 1024.09}, "O 1s": {"r²SCAN": 533.28, "HSE06": 533.11, "PBEsol": 533.52}}, "standard_deviation_of_those_atoms'_levels_in_r²SCAN_eV": {"Zn": 0.13, "O": 0.07}, "electronic_permittivity_in_the_slab's_middle_in_r²SCAN": 4.5, "change_of_the_vacuum_level_from_the_clean_face's_in_r²SCAN_eV": 0.94}, "lines": [{"line": "O 1s", "atom": "O1", "which_is": "O in H2O2, bonded to H and O, and to Zn of the surface", "atoms_like_it_with_itself": 2, "bond_lengths_ang": {"H": [1.12], "O": [1.47], "surface Zn": [2.09]}, "hydrogen_bonds": ["donated to O, 1.32 Å from the H"], "height_over_the_clean_face's_outermost_heavy_atom_ang": 0.7, "doubt": "Its energy was slow to settle, probably as electrons drifted into a level that the hole pulls down. So every functional's value may include some or all of that transfer, and a measured line may be split, or lie higher. ", "binding_energy_eV": {"r²SCAN": 535.81, "HSE06": 535.9, "PBEsol": 535.87}, "shifts": [{"from": "the substrate's own line", "eV": {"r²SCAN": 2.53, "HSE06": 2.78, "PBEsol": 2.34}, "initial-state_part_in_r²SCAN_eV": 1.6, "final-state_part_in_r²SCAN_eV": 0.93}, {"from": "free H2O2's O bonded to H and O", "eV": {"r²SCAN": -5.07, "HSE06": -5.0, "PBEsol": -5.1}, "initial-state_part_in_r²SCAN_eV": -2.1, "final-state_part_in_r²SCAN_eV": -2.97}], "in_r²SCAN": {"bader_charge_without_and_with_the_hole_e": [-0.69, -0.4], "species'_gain_of_bader_electrons_with_the_hole": 0.41, "range_of_the_like_atoms'_initial-state_shifts_from_this_one_eV": [0.0, 0.07], "correction_for_the_hole's_images_already_included_eV": 3.01}}, {"line": "Zn 2p3/2", "atom": "Zn2", "which_is": "surface Zn bonded to 3 O, and to O of the species", "atoms_like_it_with_itself": 2, "bond_lengths_ang": {"O": [2.0, 2.01, 2.02], "species O": [2.09]}, "height_over_the_clean_face's_outermost_heavy_atom_ang": -1.2, "binding_energy_eV": {"r²SCAN": 1024.2, "HSE06": 1024.25, "PBEsol": 1024.15}, "shifts": [{"from": "the substrate's own line", "eV": {"r²SCAN": 0.13, "HSE06": 0.19, "PBEsol": 0.06}, "initial-state_part_in_r²SCAN_eV": -0.18, "final-state_part_in_r²SCAN_eV": 0.31}], "in_r²SCAN": {"bader_charge_without_and_with_the_hole_e": [1.32, 1.9], "range_of_the_like_atoms'_initial-state_shifts_from_this_one_eV": [0.0, 0.08], "correction_for_the_hole's_images_already_included_eV": 2.8}}, {"line": "O 1s", "atom": "O3", "which_is": "surface O bonded to H and Zn", "atoms_like_it_with_itself": 2, "bond_lengths_ang": {"H": [0.96], "Zn": [1.95]}, "hydrogen_bonds": ["accepted from O, 1.37 Å from the H"], "height_over_the_clean_face's_outermost_heavy_atom_ang": 0.6, "binding_energy_eV": {"r²SCAN": 534.59, "HSE06": 534.51, "PBEsol": 534.64}, "shifts": [{"from": "the substrate's own line", "eV": {"r²SCAN": 1.31, "HSE06": 1.4, "PBEsol": 1.11}, "initial-state_part_in_r²SCAN_eV": -0.12, "final-state_part_in_r²SCAN_eV": 1.43}], "in_r²SCAN": {"bader_charge_without_and_with_the_hole_e": [-1.26, -0.79], "range_of_the_like_atoms'_initial-state_shifts_from_this_one_eV": [0.0, 0.13], "correction_for_the_hole's_images_already_included_eV": 3.03}}, {"line": "Zn 2p3/2", "atom": "Zn4", "which_is": "surface Zn bonded to 4 O", "atoms_like_it_with_itself": 2, "bond_lengths_ang": {"O": [1.95, 1.99, 1.99, 2.08]}, "height_over_the_clean_face's_outermost_heavy_atom_ang": -1.3, "binding_energy_eV": {"r²SCAN": 1024.69, "HSE06": 1024.76, "PBEsol": 1024.63}, "shifts": [{"from": "the substrate's own line", "eV": {"r²SCAN": 0.62, "HSE06": 0.7, "PBEsol": 0.54}, "initial-state_part_in_r²SCAN_eV": 0.41, "final-state_part_in_r²SCAN_eV": 0.21}], "in_r²SCAN": {"bader_charge_without_and_with_the_hole_e": [1.29, 1.85], "range_of_the_like_atoms'_initial-state_shifts_from_this_one_eV": [0.0, 0.07], "correction_for_the_hole's_images_already_included_eV": 2.76}}], "agreement_of_the_functionals": {"shifts_whose_sign_they_agree_on": 4, "shifts_whose_sign_they_disagree_on": 0, "other_shifts_within_0.1_eV_of_zero_in_one_or_more": 1, "their_mean_span": "0.22 eV, or 11% of the shifts' mean size"}, "clean_face's_top_atoms'_binding_energies_in_r²SCAN_eV": ["O bonded to H and 3 Zn, 0.0 Å deep: 534.63", "Zn bonded to 5 O, 1.1 Å deep: 1024.53", "Zn bonded to 4 O, 1.4 Å deep: 1024.38", "O bonded to 4 Zn, 1.7 Å deep: 533.29", "O bonded to 4 Zn, 2.1 Å deep: 533.06"], "structure": {"about": "In Å, with z along the outward normal. The atoms with lines are numbered, and the rest of the species and the slab's nearest atoms follow.", "cell_ang": [[11.174, 0.0, 0.0], [-5.587, 9.677, 0.0], [0.0, 0.0, 22.0]], "atoms": ["O1 0.00 0.00 0.00", "Zn2 0.20 0.95 -1.85", "O3 2.89 -1.01 -0.09", "Zn4 5.75 -2.42 -2.00", "O 0.47 -1.39 0.05", "H -1.10 -0.16 0.08", "H 1.55 -1.21 0.08", "H 3.18 -0.29 0.48", "O -2.41 -0.32 -0.03", "H -2.70 -1.02 0.57", "O 3.96 -2.22 -2.76", "Zn 3.00 -0.69 -2.01", "O 6.65 -0.69 -2.40", "O 6.89 -3.98 -2.46", "O -1.62 0.89 -2.67", "O 1.29 2.54 -2.43", "O 1.12 -0.68 -2.58", "O 4.81 -3.76 -0.71", "Zn 0.19 -2.33 -1.81", "O -0.83 2.67 -0.68", "Zn -2.59 -0.66 -1.95", "H 4.62 -3.52 0.20", "H -0.92 2.59 0.27", "H -0.86 -3.86 0.27", "Zn 3.20 -3.86 -2.04", "Zn -2.37 2.57 -2.02", "O -0.85 -4.04 -0.68", "Zn 6.84 -3.94 -4.46", "Zn 5.75 -5.53 -1.78", "O 5.91 -2.32 -5.13", "Zn 6.78 -0.69 -4.44"]}, "run_times": ["the ground state of a slab in VASP, in PBEsol and then r²SCAN and then HSE06, with its answer to a field (118 atoms): 1,696 s on 16 vCPUs (Intel Xeon).", "a core hole of a slab in VASP, in PBEsol and then r²SCAN and then HSE06, 4 runs (118 atoms): 1,019 to 2,125 s each on 16 vCPUs (AMD EPYC, Intel Xeon)."]}